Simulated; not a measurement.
{"formula": "Mn3Al4Si2", "space_group": "C2", "property": "band gap", "method": {"name": "HSE06, without phonons or spin–orbit coupling", "program": "dft", "known_error": "In our tests HSE06 closed several narrow gaps, of up to 0.3 eV, and an optical one of 0.75 eV. A zero can also be false where the real crystal has a lower symmetry."}, "notes": ["The remaining notes are on the crystal's structure and ground state.", "r²SCAN can give a metal moments that are too large, or that the real one lacks, and can choose the wrong order."], "caution": "Some of these results are doubtful; see the notes after them.", "values": {"band_gap_eV": 0.0}, "structure": {"cell": {"a": 4.604, "b": 7.889, "c": 13.029, "beta": 99.93}, "sites": [["Mn", "2a", 0, 0, 0], ["Mn", "2b", 0, 0.2445, 0.5], ["Mn", "4c", 0.1674, 0.747, 0.8336], ["Mn", "4c", 0.1726, 0.4952, 0.3394], ["Al", "2a", 0, 0.3313, 0], ["Al", "2a", 0, 0.6661, 0], ["Al", "4c", 0.1655, 0.4146, 0.83], ["Al", "4c", 0.1647, 0.1646, 0.3322], ["Al", "4c", 0.1645, 0.8226, 0.3365], ["Si", "2b", 0, 0.5731, 0.5], ["Si", "2b", 0, 0.9214, 0.5], ["Si", "4c", 0.1712, 0.07, 0.8315]], "relaxed_in": "r²SCAN", "starting_structure": "a calculated one from the Materials Project"}, "ground_state": {"method": "r²SCAN", "program": "dft", "energy_above_hull_meV_per_atom": 95, "band_gap_eV": 0.0, "magnetic_order": "ferrimagnetic"}, "notes_on_the_results": {"notes": ["Neither spin has a gap at the Fermi level in HSE06.", "The moments change markedly in HSE06: one on Mn is 2.88 μB, against 1.73 μB in r²SCAN."]}, "run_times": {"this_property": ["HSE06 single point with band energies (18 atoms, 72 k-points, bands at 12 k-points, spin-polarised): 31 min on 16 vCPUs (AMD EPYC).", "HSE06 single point (18 atoms, 72 k-points, spin-polarised): 7.4 min on 16 vCPUs (AMD EPYC).", "Together these used 10 vCPU-hours."]}}